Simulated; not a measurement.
{"property": "XPS core-level shifts at a defect", "host": "silicon", "formula": "Si", "space_group": "Fd-3m", "defect": "C on a site of Si next to an interstitial H", "symbol": "C_Si–H_i(-1)", "charge": -1, "series": ["Core-level shifts of C in silicon", "Core-level shifts of the host's atoms around a guest on a site of Si next to an interstitial H in silicon"], "method": "Every value is calculated by DFT, and not measured, in the plane-wave PAW program VASP 6.6.1. The cell has 216 sites, on a lattice from r²SCAN in our DFT code, with one mean-value k-point, a cutoff of 410 eV and the PAW files C, H and Si_GW. The start is the lowest state of this charge in an earlier search of many sites, shapes and spins, in r²SCAN and HSE06. Its relaxation is in the meta-GGA r²SCAN, as a closed shell. That state's bonds, charges and core levels are used to choose at most three atoms, within 5.5 Å of the defect. On that structure, r²SCAN, the screened hybrid HSE06 and the GGA PBEsol give each one's binding energy as the difference of two total energies (ΔSCF), without and with a whole core hole. Its electron leaves the cell, the valence electrons relax, and the atoms and the other core electrons are held. The hole has no spin, and there is no spin–orbit coupling. Such an energy holds a constant of the PAW file, so only its shift is given, from a reference in the same supercell. Our own code aligns each cell with the perfect one by its far atoms' core levels, and takes out the potential of a charged defect's images, as Kumagai and Oba's point charges (Phys. Rev. B 89, 195205) in the crystal's calculated static permittivity. The warm-ups start from neutral atoms' density, which in a charged cell draws a harmless warning from VASP's mixer (BRMIX).", "definitions": "A positive shift is to a higher binding energy. It's that between two peaks of one sample, with one Fermi level, in the limit of few defects. A defect that moves the Fermi level also moves all the peaks together, which isn't counted. A charged defect's own potential is counted, with no screening by free carriers or by a nearby defect of the other sign. The initial-state part is from the Kohn–Sham core level in the ground state, and the screening part is the rest, which is negative where the electrons screen the hole better than at the reference. The final state is the one that an SCF with a closed shell reached, and there are no satellites, widths or intensities. Few atoms lie beside a dilute defect, so a shift doesn't show that its peak could be seen. A small v is a vacancy.", "lab_check": "This method missed its lab check, whose mark was a mean miss of 25%. On 36 shifts of a host's atom with one or two known bonds changed, r²SCAN's mean miss was 0.63 eV, or 56% of the measured shifts' mean size (59% in HSE06 and 52% in PBEsol). Of the 34 that were measured at 0.3 eV or more, it gave 33 the right sign and 1 almost no shift, but it gave the smaller shift of Si–H in silicon the wrong sign. All are lines of O, C, Si, Ge or As, so no metal's line was checked, and none was measured at a lone defect in a bulk crystal. They are of the same bond at a surface, at an interface or in a film, where its strain, screening and charge differ. Our shift was too large in 13 of the 14 where our defect was charged (mostly O–H), and too small in 15 of the 22 where it was neutral. On 6 shifts between two forms of a guest, mostly in heavily doped or implanted samples, r²SCAN's mean miss was 2.55 eV (89%), with every sign right. Most of that miss is from two shifts in SiO₂ between forms of opposite charge, which it made about 2.5 times too large.", "known_error": "In our tests in r²SCAN, a cell about twice as large moved 35 shifts at 16 charged defects by a mean 0.02 eV (1.5% of their mean size) and at most 0.08, and 12 shifts at 6 neutral ones by a mean 0.04 eV (6%) and at most 0.15, at a deep defect in silicon. A cutoff of 600 eV with harder PAW files for the light elements moved 20 shifts by a mean 0.01 eV (0.7%). Like atoms' core levels in the perfect cells differ by up to 0.04 eV, and mostly by under 0.01, so a shift of under 0.1 eV means little. Searching 61 defects again, with three times the random moves, found a lower state at 7 of their 183 stable charges (4%).", "notes": ["H has no core level.", "With one k-point, atoms that should be alike beside a deep defect in silicon can differ in their places and shifts, and the most shifted of them is the one given. ", "In our tests on a few gas molecules, the frozen core of this PAW file for Si made Si 2p shifts about 10% larger than all-electron ΔSCF's in PySCF with bonds to F or Cl, and about 20% with bonds to O."], "lines": [{"line": "C 1s", "atom": "C1", "which": "the defect's own C", "neighbours_in_r²SCAN": "1 H at 1.14 Å and 3 Si at 1.95 to 1.96 Å", "against": "the line of C_Si(0) in the same crystal", "shift_eV": {"r²SCAN": -1.12, "HSE06": -1.2, "PBEsol": -1.02}, "agreement_between_methods": "The three methods agree on the sign. They span 0.18 eV, or 16% of their mean size.", "parts_in_r²SCAN_eV": {"initial_state": -1.26, "screening": 0.14}, "alignment_and_images_included_in_r²SCAN_eV": -0.2, "reference_sites_in_r²SCAN": [{"neighbours": "4 Si at 2.01 to 2.02 Å"}]}, {"line": "Si 2p", "atom": "Si5", "which": "the Si whose bonds the defect changes most, or one of several such, which is on or near a site of its own, 2.0 Å from the nearest part of the defect", "neighbours_in_r²SCAN": "1 C at 1.96 Å and 3 Si at 2.34 to 2.41 Å", "against": "the line of Si in the perfect crystal", "shift_eV": {"r²SCAN": 0.22, "HSE06": 0.22, "PBEsol": 0.19}, "agreement_between_methods": "The three methods agree on the sign. They span 0.03 eV, or 14% of their mean size.", "parts_in_r²SCAN_eV": {"initial_state": 0.18, "screening": 0.04}, "alignment_and_images_included_in_r²SCAN_eV": -0.23, "reference_sites_in_r²SCAN": [{"neighbours": "4 Si at 2.36 Å"}]}, {"line": "Si 2p", "atom": "Si6", "which": "of the Si at and around the defect, the one with the largest initial-state shift, which is on or near a site of its own, 2.0 Å from the nearest part of the defect", "neighbours_in_r²SCAN": "3 Si at 2.29 to 2.30 Å", "against": "the line of Si in the perfect crystal", "note": "With the hole the far atoms feel only part of the charge that they do of a hole in the perfect crystal (73% in PBEsol). So some charge may have fallen towards that hole, or another final state may lie close by, and this shift is less sure.", "shift_eV": {"r²SCAN": -1.44, "HSE06": -1.54, "PBEsol": -1.23}, "agreement_between_methods": "The three methods agree on the sign. They span 0.31 eV, or 22% of their mean size.", "parts_in_r²SCAN_eV": {"initial_state": -1.06, "screening": -0.38}, "alignment_and_images_included_in_r²SCAN_eV": -0.23, "reference_sites_in_r²SCAN": [{"neighbours": "4 Si at 2.36 Å"}]}], "structure_in_r²SCAN": {"shape": "One C lies 0.52 Å from a 4-fold site of Si, with 1 H at 1.14 Å and 3 Si at 1.95 to 1.96 Å. One H lies between the sites, with 1 C at 1.14 Å and 1 Si at 2.02 Å. Those two atoms are 1.14 Å apart.", "largest_force_eV_per_Å": 0.02, "triplet_above_the_closed_shell_at_this_structure_and_k_point_eV": 0.34, "nearest_and_most_shifted_atoms": {"columns": "atom, x, y and z (Å from the defect's middle), and initial-state shift (eV; C 1s and Si 2p) from its own site in the perfect crystal, or for one of the defect's own atoms from its reference", "rows": ["C1 -0.330 0.331 0.330 -1.26", "H2 0.330 -0.331 -0.330 –", "Si3 -1.321 1.312 -1.031 +0.18", "Si4 1.032 1.312 1.322 +0.18", "Si5 -1.316 -1.047 1.316 +0.18", "Si6 1.485 -1.522 -1.485 -1.06", "Si7 2.729 -0.033 -2.728 -0.43", "Si8 0.014 -2.755 -2.737 -0.44", "Si9 2.738 -2.755 -0.014 -0.44", "Si10 -2.775 2.763 0.081 -0.32", "Si11 -0.080 2.763 2.776 -0.32", "Si12 -2.772 0.066 2.772 -0.30", "Si13 2.575 2.654 0.042 -0.14", "Si14 -0.042 2.654 -2.574 -0.14", "Si15 -2.662 0.027 -2.570 -0.14", "Si16 2.571 0.027 2.662 -0.14", "Si17 4.088 -1.348 -4.088 -0.33", "Si18 1.336 -4.107 -4.095 -0.35", "Si19 4.095 -4.107 -1.336 -0.35"]}, "references": {"C_Si(0)": "One C lies on a 4-fold site of Si, with 4 Si at 2.01 to 2.02 Å."}, "primitive_cell_Å": ["0.0000 2.7221 -2.7221", "-2.7221 -2.7221 0.0000", "0.0000 2.7221 2.7221"], "supercell_matrix": [[-3, -6, -3], [-3, 0, 3], [-3, 0, -3]], "nearest_image_Å": 16.3}, "run_times": ["r²SCAN relaxation in VASP, with core levels and a triplet's single point (217 atoms): 1,795 s on 16 vCPUs (AMD EPYC).", "r²SCAN relaxation of the perfect cell in VASP, with core levels and Bader charges (216 atoms): 645 s on 16 vCPUs (AMD EPYC).", "r²SCAN relaxation in VASP, with core levels, a triplet's single point and Bader charges (216 atoms): 1,351 s on 16 vCPUs (AMD EPYC).", "r²SCAN single point in VASP, and its Bader charges in critic2 (216 atoms): 600 s on 16 vCPUs (AMD EPYC).", "r²SCAN single points without a core hole and with each, in VASP, from a semilocal warm-up, 3 runs (216 to 217 atoms): 972 to 1,442 s each on 16 vCPUs (AMD EPYC, Intel Xeon).", "HSE06 single point without a core hole, in VASP, from a semilocal warm-up, 3 runs (216 to 217 atoms): 1,360 to 1,532 s each on 16 vCPUs (AMD EPYC).", "HSE06 single point with a core hole, in VASP, from a semilocal warm-up, 5 runs (216 to 217 atoms): 1,426 to 3,020 s each on 16 vCPUs (AMD EPYC).", "PBEsol single points without a core hole and with each, in VASP, from a semilocal warm-up, 3 runs (216 to 217 atoms): 415 to 1,664 s each on 16 vCPUs (AMD EPYC).", "PBEsol single point without a core hole, in VASP, from a semilocal warm-up (216 atoms): 205 s on 16 vCPUs (AMD EPYC)."]}